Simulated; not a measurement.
{"formula": "MgIrP", "space_group": "Pnma", "property": "relaxed structure and formation energy", "method": {"name": "r²SCAN", "program": "our DFT code", "known_error": "On compounds other than oxides and halides in our tests, it missed measured formation enthalpies by 0.06 eV per atom and volumes by 1.6% on average. Its competing phases and elements may have used any of our builds. Put on one zero, their energies agreed within 0.13 meV per atom in nine of ten, but about one magnetic run in fifty ended in another state."}, "notes": ["A learned potential took the relaxation's first steps, and DFT finished it. No distortion of lower symmetry was looked for, except any that an order of spins or orbitals brings, so the crystal may be unstable against one.", "The values with spin–orbit coupling rest on a further run, with no atom moved. All the others leave it out. In our tests on six compounds, our DFT code and VASP differed by 0.01 eV per atom on average in the coupling's effect on the formation energy.", "The hull is built from a list of measured and predicted phases of these elements, in the same method. Most of those were relaxed by a learned potential and then loosely by DFT, which in a few left the potential's cell as it was.", "In our tests the cohesive energies of 22 transition metals missed by 0.4 eV per atom on average, and a compound carries its elements' errors in proportion.", "The states at the Fermi level are averaged over about 0.1 eV.", "The formation energy is relative to hcp Mg, fcc Ir and black P (measured enthalpies usually start from red P or else from white P, which lies higher)."], "values": {"formation_energy_eV_per_atom": -0.693, "energy_above_hull_meV_per_atom": 22, "cohesive_energy_eV_per_atom": 4.77, "band_gap_eV": 0.0, "states_at_fermi_level_per_eV_per_atom": 0.26, "unenhanced_sommerfeld_coefficient_mJ_per_K2_per_mol_of_atoms": 0.6, "density_g_per_cm3": 9.26, "volume_Å3_per_atom": 14.8, "magnetic_order": "none", "formation_energy_with_spin_orbit_eV_per_atom": -0.681, "band_gap_with_spin_orbit_eV": 0.0, "states_at_fermi_level_with_spin_orbit_per_eV_per_atom": 0.27, "dimensions_of_bonding": 3, "is_polar": false, "nearest_neighbours_Å": {"Ir–P": 2.35, "Mg–P": 2.7}, "neighbours": {"Mg": "5 P (2 at 2.70, 1 at 2.77 and 2 at 2.79 Å) and 6 Ir at 2.85 to 2.95 Å", "Ir": "4 P (1 at 2.35, 1 at 2.40 and 2 at 2.41 Å), 6 Mg at 2.85 to 2.95 Å and 2 Ir at 2.96 Å", "P": "4 Ir (1 at 2.35, 1 at 2.40 and 2 at 2.41 Å) and 5 Mg (2 at 2.70, 1 at 2.77 and 2 at 2.79 Å)"}, "shortest_distances_of_other_pairs_Å": {"Mg–Mg": 3.14}, "lowest_mixture_of_other_formulas": [{"formula": "Mg4Ir7P6", "space_group": "Im-3m", "share_of_atoms": 0.567, "formation_energy_eV_per_atom": -0.708, "structure_is_by_analogy": true}, {"formula": "Mg3Ir3P2", "space_group": "Pnma", "share_of_atoms": 0.267, "formation_energy_eV_per_atom": -0.66, "structure_is_by_analogy": true}, {"formula": "Mg3P2", "space_group": "Ia-3", "share_of_atoms": 0.167, "formation_energy_eV_per_atom": -0.824, "structure_is_from": "the Materials Project"}], "energy_above_that_mixture_meV_per_atom": 22}, "structure": {"cell": {"a": 6.392, "b": 3.882, "c": 7.158}, "sites": [["Mg", "4c", 0.0188, 0.25, 0.1712], ["Ir", "4c", 0.1593, 0.25, 0.5644], ["P", "4c", 0.2915, 0.25, 0.8703]], "relaxed_in": "r²SCAN", "before_relaxation": {"source": "a calculated one from the Open Quantum Materials Database", "space_group": "Pnma", "cell": {"a": 6.418, "b": 3.909, "c": 7.211}, "sites": [["Mg", "4c", 0.0195, 0.25, 0.1708], ["Ir", "4c", 0.1593, 0.25, 0.5646], ["P", "4c", 0.291, 0.25, 0.8706]]}}, "notes_on_the_results": {"notes": ["Through its 5 P, Mg shares edges with 6 Mg and 6 Ir, and corners with 8 Mg (Mg–P–Mg 134 to 140°) and 8 Ir. Through its 4 P, Ir shares edges with 6 Mg and 2 Ir, and corners with 8 Mg and 8 Ir (Ir–P–Ir 107 to 126°).", "Another structure of this formula, one built by analogy with a form of SrIrP, in space group P2_13, lies 103 meV per atom above the crystal.", "The relaxed crystal is itself among the listed phases, one from OQMD.", "No lower state came from starting with parallel spins.", "Its electrons could fill whole bands, but these overlap the next by at least 1.17 eV."]}, "run_times": {"relaxation_and_ground_state": ["The learned potential PET-MAD, first guess at the structure, which DFT may not use (12 atoms): 13 s on 4 vCPUs (AMD EPYC).", "Our DFT code, r²SCAN single point, 5 runs (12 atoms): from 10 s (54 k-points, spin-polarised) to 19 s (500 k-points) on 4 vCPUs (Intel Xeon), summing to 73 s.", "Our DFT code, r²SCAN relaxation, 2 runs (12 atoms): 9 s (500 k-points, 6 steps) and 10 s (224 k-points, 8 steps) on 16 vCPUs (AMD EPYC).", "Our DFT code, r²SCAN single point with band energies (12 atoms, 240 k-points, bands at 238 k-points): 5 s on 16 vCPUs (AMD EPYC).", "Our DFT code, r²SCAN single point with density of states (12 atoms, 108 k-points, 864-point k-mesh for the density of states): 5 s on 16 vCPUs (AMD EPYC).", "Our DFT code, r²SCAN+SOC single point with density of states (12 atoms, 108 k-points, 864-point k-mesh for the density of states): 16 s on 16 vCPUs (AMD EPYC).", "Together these used 18 vCPU-minutes."]}}